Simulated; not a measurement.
{"formula": "Ag3AsSe4", "space_group": "Pmn2_1", "property": "relaxed structure and formation energy", "method": {"name": "r²SCAN+rVV10", "program": "dft", "known_error": "On compounds with a large volume per atom in our tests, it missed measured formation enthalpies by 0.06 eV per atom and volumes by 1.7% on average. Its competing phases and elements may have used any of our builds. Put on one zero, their energies agreed within 0.13 meV per atom in nine of ten, but about one magnetic run in fifty ended in another state."}, "notes": ["A learned potential took the relaxation's first steps, and DFT finished it. No distortion of lower symmetry was looked for, except any that an order of spins or orbitals brings, so the crystal may be unstable against one.", "The hull is built from a list of measured and predicted phases of these elements, in the same method. Most of those were relaxed by a learned potential and then loosely by DFT, which in a few left the potential's cell as it was.", "In our tests the cohesive energies of 22 transition metals missed by 0.4 eV per atom on average, and a compound carries its elements' errors in proportion.", "A label such as Ag1 counts that element's sites, in the structure's order.", "The formation energy is relative to fcc Ag, grey As and trigonal Se.", "r²SCAN+rVV10 puts Cu's and Ag's filled d levels too high, so such a compound's gap is typically 0.6 to 1.1 eV too narrow, and can close."], "caution": "Some of these results are doubtful; see the notes after them.", "structure": {"cell": {"a": 7.97, "b": 7.409, "c": 6.664}, "sites": [["Ag", "2a", 0, 0.1627, 0], ["Ag", "4b", 0.2001, 0.2792, 0.3701], ["As", "2a", 0, 0.7996, 0.3993], ["Se", "2a", 0, 0.0755, 0.5756], ["Se", "2a", 0, 0.8132, 0.0466], ["Se", "4b", 0.2354, 0.6292, 0.4978]], "relaxed_in": "r²SCAN+rVV10", "before_relaxation": {"source": "a guess, made by putting other elements into another crystal's structure, and relaxing or resizing it with learned potentials", "space_group": "Pmn2_1", "cell": {"a": 8.088, "b": 7.323, "c": 6.823}, "sites": [["Ag", "2a", 0, 0.1593, 0], ["Ag", "4b", 0.2092, 0.2701, 0.3682], ["As", "2a", 0, 0.7996, 0.4047], ["Se", "2a", 0, 0.0814, 0.5738], ["Se", "2a", 0, 0.8075, 0.0571], ["Se", "4b", 0.2347, 0.6306, 0.5068]]}}, "values": {"formation_energy_eV_per_atom": -0.085, "energy_above_hull_meV_per_atom": 39, "cohesive_energy_eV_per_atom": 3.01, "band_gap_eV": 0.33, "gap_is_direct": false, "least_direct_gap_eV": 0.41, "density_g_per_cm3": 6.03, "volume_Å3_per_atom": 24.59, "magnetic_order": "none", "dimensions_of_bonding": 3, "is_polar": true, "nearest_neighbours_Å": {"As–Se": 2.35, "Ag–Se": 2.59}, "neighbours": {"Ag1": "4 Se (3 at 2.61 and 1 at 2.90 Å) and 2 Ag at 3.06 Å [AgSe₄, with angles of 84, 97, 108 and 126°]", "Ag2": "4 Se at 2.59 to 2.75 Å and 2 Ag at 3.06 and 3.19 Å [AgSe₄, with angles of 91 to 141°]", "As": "4 Se (3 at 2.35 and 1 at 2.36 Å) [AsSe₄ tetrahedron, angles 106 to 117°]", "Se1": "1 As at 2.36 Å and 3 Ag (2 at 2.59 and 1 at 2.90 Å)", "Se2": "1 As at 2.35 Å and 3 Ag (1 at 2.61 and 2 at 2.75 Å)", "Se3": "1 As at 2.35 Å and 3 Ag (1 at 2.61, 1 at 2.62 and 1 at 2.74 Å)"}, "lowest_mixture_of_other_formulas": [{"formula": "Ag3AsSe3", "space_group": "Pnma", "share_of_atoms": 0.583, "formation_energy_eV_per_atom": -0.136}, {"formula": "AgSe2", "space_group": "Pa-3", "share_of_atoms": 0.25, "formation_energy_eV_per_atom": -0.088, "structure_is_by_analogy": true}, {"formula": "AgAsSe2", "space_group": "R-3", "share_of_atoms": 0.167, "formation_energy_eV_per_atom": -0.141, "structure_is_by_analogy": true}], "energy_above_that_mixture_meV_per_atom": 39}, "notes_on_the_results": {"notes": ["With a gap as narrow as this crystal's, r²SCAN+rVV10 can put the wrong valley lowest, as it does in Ge.", "Through its 4 Se, each Ag shares corners with 8 Ag (Ag–Se–Ag 72 to 130°) and 4 As. Through its 4 Se, As shares corners with 12 Ag.", "An estimate puts this formula's other structure higher. It rests on a stored DFT result in the DFT code's r²SCAN, shifted by a fit to the scale of the DFT code's r²SCAN+rVV10. Only the shift depends on a structure that a learned potential relaxed.", "No moments survive from a start with parallel spins.", "The band gap is indirect, from a point near k = (0, 0, 0.39) to Γ. The least direct gap lies at Γ. Here k is in the reciprocal axes of the conventional cell."]}, "run_times": {"relaxation_and_ground_state": ["The learned potential PET-MAD, first guess at the structure, which DFT may not use (16 atoms): 9 s on 4 vCPUs (Intel Xeon).", "r²SCAN+rVV10 single point, 3 runs (16 atoms, 36 k-points): from 18 s (light settings) to 68 s (spin-polarised) on 4 vCPUs (AMD EPYC), summing to 2.0 min.", "r²SCAN+rVV10 single point, 2 runs (16 atoms): 20 s (128 k-points) and 20 s (120 k-points) on 16 vCPUs (AMD EPYC).", "r²SCAN+rVV10 relaxation (16 atoms, 48 k-points, 6 steps): 20 s on 16 vCPUs (AMD EPYC).", "r²SCAN+rVV10 single point with band energies, 2 runs (16 atoms, 72 k-points): 16 s (bands at 11 k-points) and 38 s (bands at 94 k-points) on 16 vCPUs (AMD EPYC).", "Together these used 39 vCPU-minutes."]}}